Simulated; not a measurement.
{"formula": "Sr6PtAs2N", "space_group": "P2_1/c", "property": "refractive index and optical absorption", "method": {"name": "r²SCAN+rVV10 by independent particles, moved to HSE06's gap, without excitons, local fields, phonons or spin–orbit coupling", "program": "dft", "known_error": "We have no test on magnets, and in our tests on 54 other crystals with direct gaps over 1.2 eV, it missed the refractive index measured below the gap by 3% on average."}, "notes": ["In a magnet one shift for all transitions is crude, and those within an ion's own shell, which colour many such crystals, are missing. If p, d or f levels of Pt form a band edge, spin–orbit coupling mixes them, which can brighten a weak or forbidden transition, though not one that parity forbids, and can shrink the spread between polarisations.", "The onsets share the error of HSE06's gap. We have no test on such magnets, and in our tests on 44 magnetic insulators of 3d metals HSE06 missed the measured gap by 0.7 eV on average.", "Coordinates of k are in the reciprocal axes of the conventional cell.", "The remaining notes are on the crystal's structure and ground state.", "r²SCAN+rVV10 can choose the wrong magnetic order, or give one to a crystal that really has none."], "caution": "The crystal's structure or ground state is in some doubt; see the notes after the results.", "values": {"refractive_index_at_long_wavelengths": 3.63, "electronic_permittivity": 13.2, "refractive_index_at_589_nm": 3.85, "refractive_index_at_589_nm_by_polarisation": {"nearly perpendicular to the bc plane": 3.57, "along b": 3.75, "at 6° from c": 4.21}, "birefringence_at_long_wavelengths": 0.405, "birefringence_at_589_nm": 0.646, "abbe_number": null, "onset_of_direct_absorption_at_1_per_μm_eV": 0.39, "onset_above_band_gap_eV": 0.16, "onset_of_direct_absorption_at_10_per_μm_eV": 0.92, "direct_absorption_at_589_nm_per_μm": 22, "efficiency_of_an_ideal_solar_cell_0.5_μm_thick_by_direct_absorption_percent": 2.3}, "structure": {"cell": {"a": 7.193, "b": 7.907, "c": 12.512, "beta": 124.12}, "sites": [["Sr", "4e", 0.1408, 0.1737, 0.4392], ["Sr", "4e", 0.2721, 0.7083, 0.4396], ["Sr", "4e", 0.3921, 0.0457, 0.2676], ["Pt", "2a", 0, 0, 0], ["As", "4e", 0.2157, 0.0892, 0.7505], ["N", "2d", 0.5, 0, 0.5]], "relaxed_in": "r²SCAN+rVV10", "starting_structure": "a calculated one from the Alexandria database"}, "ground_state": {"method": "r²SCAN+rVV10", "program": "dft", "energy_above_hull_meV_per_atom": 85, "magnetic_order": "ferromagnetic", "kind_of_order_is_decided_in_this_method": false}, "notes_on_the_results": {"notes": ["Every transition is moved up by 0.06 eV, which makes the least direct gap 0.38 eV, as in HSE06. The band gap in HSE06 is 0.23 eV, and without phonons nothing is absorbed between the two.", "The transition across r²SCAN+rVV10's least direct gap, at a point near k = (0.23, 0.08, −0.37), is weak: its Kane energy 2|p|²/m is 0.17 eV, as a mean over polarisations. The first transition at that point whose mean Kane energy is 1 eV or more lies 1.94 eV higher.", "Some polarisation reaches 1 per μm at 0.38 eV, and at 0.51 eV all of them do, a spread of 0.13 eV. The first polarisation lies at 13° from a and the last at 6° from c, 75° apart.", "Up to 7 eV, the mean ε₂, smoothed by 0.1 eV, has peaks of 7.5 at 1.0 eV and 10 at 3.0 eV.", "Light of 589 nm lies above the direct gap, so the index there is the real part of a complex one, which we haven't tested and which can change fast with the wavelength. The mean index doesn't rise from 656 nm to 486, where it is 3.52 and 3.13, so it has no Abbe number.", "Sunlight (AM1.5G) offers 69.0 mA/cm² above the band gap of 0.23 eV, of which a film 500 nm thick on a mirror, with no reflection at its front, absorbs 66.9 by direct transitions. With only the radiative loss of a perfect absorber with that gap, a film's efficiency would be 2.3%.", "The remaining notes are on the crystal's structure and ground state.", "The magnetic order is undecided, since a rougher run with opposed spins, which are slight within the atomic spheres, ended near or below parallel spins and wasn't followed up.", "In r²SCAN+rVV10, a gap as narrow as this crystal's is often half the real one, or less."]}, "run_times": {"this_property": ["HSE06 single point with band energies, 3 runs (20 atoms, 12 k-points, spin-polarised): from 71 s (bands at 11 k-points) to 3.0 min (bands at 14 k-points) on 16 vCPUs (Intel Xeon), summing to 6.7 min.", "PBEsol+U single point (20 atoms, 4 k-points, spin-polarised): 13 s on 4 vCPUs (Intel Xeon).", "HSE06 single point (20 atoms, 12 k-points, spin-polarised): 51 s on 16 vCPUs (Intel Xeon).", "r²SCAN+rVV10 single point with independent-particle optics (20 atoms, 72 k-points, 36-point k-mesh for the optics, 288 bands, k·p interpolation between the k-points, spin-polarised): 2.9 min on 16 vCPUs (AMD EPYC).", "r²SCAN+rVV10 single point with independent-particle optics (20 atoms, 72 k-points, 1 k-point for the optics, 96 empty bands, spin-polarised): 1.9 min on 16 vCPUs (Intel Xeon).", "Together these used 3.3 vCPU-hours."]}}